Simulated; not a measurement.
{"stack_from_the_bottom_up": "ZrSi2(001) | about 3 O atoms per nm² | ZrSi2(001)", "subject": "The electrical resistance and the adhesion of a join that holds foreign atoms, such as an etch, a precursor or the air leaves, as at the floor of a via in a chip's wiring.", "series": ["Conductors on both sides of about 3 O atoms per nm² (what changes is the conductor)", "O between two crystals of ZrSi2(001) (what changes is its amount)"], "method": {"structure": "Plane-wave PAW r²SCAN in our DFT code, at 0 K, with a smooth cutoff centred on 540 eV and no spin–orbit coupling. The slab has 128 atoms and 82 Å², with vacuum beyond it and a dipole correction. Its crystals share one plane lattice, at which each bulk was relaxed along the normal. Each lead's outer planes keep that bulk's spacing, and the upper ones move as one block. The rest was relaxed with 10 k-points in the plane and 0.2 eV of Gaussian smearing, without spin.", "search": "The learned potentials PET-MAD-XS and PET-MAD proposed forms, in 990 relaxations and short anneals. Those varied each crystal's translation and twin, the foreign atoms' places, those of a compound's unlike atoms, and the number of each lead's atoms at its face (by whole formula units), which come from or go to its bulk. 4 of 4 independent searches ended within 0.01 J/m² of PET-MAD's lowest. r²SCAN relaxed 13 forms, and the lowest that kept both leads' crystals whole is given. The faces, their orientation and the repeat were chosen, and the foreign atoms were kept at the join and from forming a gas's molecules, so their loss wasn't tried.", "resistance": "Landauer transmission at zero bias between two semi-infinite perfect crystals, from plane-wave PAW DFT in our DFT code, in r²SCAN, PBEsol and LAK (the meta-GGA of Lebeda, Aschebrock and Kümmel), all on one structure. The junction's potential comes from a slab of 218 atoms, with about 15 Å or more of each crystal, k-points that span 38 Å or more, a Gaussian smearing of 0.1 eV and no search for lower electronic states. Each crystal's potential comes from a bulk run of its own. The plane waves fade out smoothly around 540 eV in r²SCAN, 510 eV in PBEsol and 570 eV in LAK. The conductance per area, G, is averaged over the electrons' energies at 300 K, with the atoms at rest, and is summed over 74 inequivalent k-points in r²SCAN, on a fixed mesh of 12×12. With G₁ and G₂ the perfect crystals' ballistic conductances, the specific resistance is 1/G − (1/G₁ + 1/G₂)/2, a formula that takes the arriving electrons' directions to be randomised. 1 fΩ m² is 10⁻¹⁵ Ω m².", "adhesion": "The work of separation is the least that was found for a cut at the join, with the foreign atoms free to take any place on either face, so a fast crack may need more. The leads' atoms only relax after each such move, though that can rebuild a face. None comes from or goes to the bulk on parting, so the faces keep any vacancies of the join. The potentials relaxed 698 partings, and r²SCAN their best 6. Those came from two independent searches, whose works agreed within 0.01 J/m². They tried other places for the foreign atoms only in cuts that ran among them or within about a plane of the nearest, though then from any depth, and only relaxed the other cuts. Each half keeps the stack's plane lattice, and was shaken and relaxed by r²SCAN, with no other search for reconstructions. The energies are single points with 22 k-points and 0.15 eV of smearing, extrapolated to none, each with a search for lower electronic states, which tries other magnetic orders in r²SCAN only. PBEsol and RPBE use r²SCAN's structures, scaled evenly to their own mean volume of the two leads."}, "checks_and_errors": {"resistance": "This method missed its lab check. On sharp joins of 27 pairs of elemental metals, the main method differed from the resistances measured in cold, mostly sputtered multilayers by a factor of 1.8 on average, with 16 too high, and several off by over threefold. A magnet counted by a quarter of the sum of its two spins' resistances. Without the 4 pairs that mix most in those samples the mean factor was 1.6. Where two pairs' measurements differ by over 75%, it ordered them rightly 83% of the time. Through a layer of h-BN it was many orders of magnitude under the one measurement, whose transferred sheet may not have been in clean contact. We found no usable measurement for a conducting liner, a residue or a compound's join. As a second code, SIESTA with TBtrans repeated 88 of our smaller junctions in PBEsol, on the same structures and by the same formula. Of those, 53 had a liner or residue, and 81 were drawn at random. It gave no result on 2 more. It hadn't finished 2 more. Our DFT code's whole resistance differed from SIESTA's by a median 1.9%, and by at most 17%.", "adhesion": "Works of adhesion missed our lab check, on 12 similar pairs, nearly all with Cu. Clean cells at 0 K differed from the measurements, most of which were made hot, by 99% of their size on average (10 too high).", "our_tests_of_these_stacks": "In 12 stacks, longer leads with refined k-points moved the resistance by under 4%, but by 9% through graphene. In eight, denser k-points moved the work by under 1%. The structure is far less sure. Nearly tied forms have differed twofold in resistance. In ten such joins a repeat of 1.6 to 2 times the area, with nearly the same amount, changed the resistance by a median 11% and by up to 33%. It changed the work by a median 11% and by up to 43%, except that the weakest join's doubled. Those changes include any misses of the searches. In 12 drawn at random, a search of twice the effort from another seed ended over 0.01 J/m² lower twice and higher twice, by up to 0.09 J/m² (about 4% of a typical work). ", "limits": "A join with foreign atoms is in the lowest form that was found with the conductors' faces free to rearrange, and not as a process would leave it. Leads of one conductor are aligned or twinned, so their clean join has no ordinary grain boundary and little or no resistance, whereas two conductors' has its own. The repeat is too small for wide islands. Semilocal functionals can make an oxide or a halide conduct too well."}, "layers_in_r²SCAN": {"lower ZrSi2": {"crystal": "C49", "surface_cells": 3, "principal_strains_in_the_plane_percent": [0.0, 0.0], "strain_along_the_normal_percent": 0.0}, "O": {"atoms": {"O": 2}, "atoms_per_nm2": 2.4, "range_of_their_heights_A": 0.67}, "upper ZrSi2": {"crystal": "C49", "surface_cells": 3, "principal_strains_in_the_plane_percent": [0.0, 0.0], "strain_along_the_normal_percent": 0.0, "least_angle_between_its_closest_rows_and_those_of_the_crystal_below_deg": 0}, "the_conductor's_atoms_at_the_join_beyond_two_perfect_faces": 0}, "resistance": {"by_method": {"r²SCAN": {"specific_resistance_fOhm_m2": 1.05, "conductance_per_fOhm_m2": 0.2675, "perfect_crystal's_ballistic_conductance_per_fOhm_m2": 0.371, "percent_of_channels_reflected": 28.0, "change_in_the_resistance_on_every_other_k_point_percent": -2.6}, "PBEsol": {"specific_resistance_fOhm_m2": 1.07, "conductance_per_fOhm_m2": 0.2709, "perfect_crystal's_ballistic_conductance_per_fOhm_m2": 0.381, "percent_of_channels_reflected": 28.9, "change_in_the_resistance_on_every_other_k_point_percent": -5.1}, "LAK": {"specific_resistance_fOhm_m2": 1.04, "conductance_per_fOhm_m2": 0.268, "perfect_crystal's_ballistic_conductance_per_fOhm_m2": 0.372, "percent_of_channels_reflected": 27.9, "change_in_the_resistance_on_every_other_k_point_percent": -2.7}}, "range_across_methods_as_percent_of_their_mean": 2.2, "what_it_adds_to_a_via_of_10_by_10_nm_in_r²SCAN_ohm": 10.5}, "adhesion": {"the weakest cut": {"work_of_separation_J_m2": {"r²SCAN": 2.34, "PBEsol": 2.59, "RPBE": 1.85}, "O_atoms_on_each_half": {"lower": 1, "upper": 1}, "outer_layers_of_each_relaxed_half_ending_at_its_face": {"lower": "6 Si + 3 Zr / 6 Si + 3 Zr / 1 O", "upper": "6 Si + 3 Zr / 6 Si + 3 Zr / 1 O"}, "work_functions_of_the_parted_faces_in_r²SCAN_eV": {"lower half": 4.42, "upper half": 4.41}}}, "other_low_forms": [{"r²SCAN_energy_over_the_given_form_J_m2": 0.006, "r²SCAN_specific_resistance_fOhm_m2": 1.06, "doubts": ["Some of these results are doubtful; see the notes after them."], "notes_on_the_results": {"doubts": ["In r²SCAN: a crystal's potential in the slab strays from its bulk's by over 0.15 eV somewhere, so the slab may be too short."]}}, {"r²SCAN_energy_over_the_given_form_J_m2": 0.025, "r²SCAN_specific_resistance_fOhm_m2": 1.02, "doubts": ["Some of these results are doubtful; see the notes after them."], "notes_on_the_results": {"doubts": ["In r²SCAN: a crystal's potential in the slab strays from its bulk's by over 0.15 eV somewhere, so the slab may be too short."]}}], "with_copper_for_comparison": {"Cu(111) | about 3 O atoms per nm² | Cu(111)": {"specific_resistance_fOhm_m2": {"r²SCAN": 0.345, "PBEsol": 0.337, "LAK": 0.352}, "work_of_separation_J_m2": {"r²SCAN": 2.54, "PBEsol": 2.65, "RPBE": 1.66}}}, "bonds_and_charges_in_r²SCAN": {"O": {"its_atoms": {"O": {"atoms": 2, "mean_bader_charge_e": -1.64}}, "their_neighbours": {"O-O": {"shortest_A": 2.52}, "O-Si": {"shortest_A": 1.63, "within_2.12_A": {"for_each_atom": 1.5, "mean_A": 1.68}}, "O-Zr": {"shortest_A": 2.1, "within_2.53_A": {"for_each_atom": 1.5, "mean_A": 2.14}}}, "the_leads'_atoms_that_it_touches_beyond_that_range": {"Si": {"atoms": 3, "mean_bader_charge_e": 0.34}, "Zr": {"atoms": 2, "mean_bader_charge_e": 1.69}}}, "the leads' deeper relaxed planes": {"lower ZrSi2": {"Si": {"atoms": 18, "mean_bader_charge_e": -0.73}, "Zr": {"atoms": 9, "mean_bader_charge_e": 1.44}}, "upper ZrSi2": {"Zr": {"atoms": 9, "mean_bader_charge_e": 1.44}, "Si": {"atoms": 18, "mean_bader_charge_e": -0.72}}}, "net_bader_charge_e_per_nm2": {"O": -4.0}}, "notes": ["From the bottom up, the repeat's layers of atoms around the O are 6 Si + 3 Zr / 6 Si + 3 Zr / 6 Si + 3 Zr + 1 O / 1 O / 6 Si + 3 Zr / 6 Si + 3 Zr, with 1.8, 1.9, 0.8, 1.1 and 1.8 Å between their mean heights. The plane there that the fewest bonds between the leads' atoms cross has 86% as many as in the lower crystal, counting a bond as fading from 2.8 to 3.13 Å.", "In r²SCAN, PBEsol and LAK: a crystal's potential in the slab strays from its bulk's by over 0.15 eV somewhere, so the slab may be too short."], "structure": {"about": "The relaxed slab. Its first 27 atoms and its next 27 are perfect crystal, which the lower and the upper lead continue.", "cell_A": [[9.2654, 0.0, 0.0], [2.6603, 8.8753, 0.0], [0.0, 0.0, 38.0]], "atoms_A": [["Si", 10.204, 7.594, 10.166], ["Si", 3.141, 4.636, 10.166], ["Si", 5.342, 1.677, 10.166], ["Si", 8.811, 1.96, 10.166], ["Si", 4.408, 7.877, 10.166], ["Si", 6.609, 4.919, 10.166], ["Zr", 7.388, 7.797, 10.166], ["Zr", 9.59, 4.838, 10.166], ["Zr", 2.526, 1.88, 10.166], ["Si", 6.449, 0.202, 8.333], ["Si", 2.045, 6.119, 8.333], ["Si", 4.247, 3.161, 8.333], ["Si", 7.842, 5.836, 8.333], ["Si", 10.044, 2.878, 8.333], ["Si", 5.64, 8.795, 8.333], ["Zr", 0.0, 0.0, 8.333], ["Zr", 4.862, 5.917, 8.333], ["Zr", 7.064, 2.958, 8.333], ["Si", 10.204, 7.594, 6.5], ["Si", 3.141, 4.636, 6.5], ["Si", 5.342, 1.677, 6.5], ["Si", 8.811, 1.96, 6.5], ["Si", 4.408, 7.877, 6.5], ["Si", 6.609, 4.919, 6.5], ["Zr", 7.388, 7.797, 6.5], ["Zr", 9.59, 4.838, 6.5], ["Zr", 2.526, 1.88, 6.5], ["Zr", 0.065, 0.015, 26.813], ["Zr", 4.927, 5.932, 26.813], ["Zr", 7.129, 2.973, 26.813], ["Si", 7.908, 5.851, 26.813], ["Si", 10.109, 2.893, 26.813], ["Si", 5.706, 8.81, 26.813], ["Si", 6.514, 0.218, 26.813], ["Si", 2.111, 6.134, 26.813], ["Si", 4.313, 3.176, 26.813], ["Zr", 7.453, 7.812, 28.647], ["Zr", 9.655, 4.853, 28.647], ["Zr", 2.591, 1.895, 28.647], ["Si", 8.877, 1.976, 28.647], ["Si", 4.473, 7.892, 28.647], ["Si", 6.675, 4.934, 28.647], ["Si", 10.27, 7.609, 28.647], ["Si", 3.206, 4.651, 28.647], ["Si", 5.408, 1.692, 28.647], ["Zr", 0.065, 0.015, 30.48], ["Zr", 4.927, 5.932, 30.48], ["Zr", 7.129, 2.973, 30.48], ["Si", 7.908, 5.851, 30.48], ["Si", 10.109, 2.893, 30.48], ["Si", 5.706, 8.81, 30.48], ["Si", 6.514, 0.218, 30.48], ["Si", 2.111, 6.134, 30.48], ["Si", 4.313, 3.176, 30.48], ["Si", 5.881, 1.577, 17.597], ["Si", 3.133, 4.768, 17.501], ["Si", 4.485, 3.294, 19.823], ["Si", 8.82, 1.973, 17.564], ["Si", 4.453, 7.899, 17.581], ["Si", 6.637, 4.935, 17.593], ["Zr", 7.474, 7.778, 17.575], ["Zr", 9.607, 4.846, 17.551], ["Zr", 2.428, 1.876, 17.493], ["Si", 6.517, 0.177, 15.649], ["Si", 2.028, 6.138, 15.642], ["Si", 4.233, 3.231, 15.516], ["Si", 7.837, 5.829, 15.718], ["Si", 10.02, 2.894, 15.69], ["Si", 5.579, 8.726, 15.672], ["Zr", 0.007, -0.008, 15.689], ["Zr", 4.86, 5.904, 15.7], ["Zr", 7.065, 2.975, 15.682], ["Si", 10.219, 7.59, 13.837], ["Si", 3.139, 4.64, 13.82], ["Si", 5.347, 1.675, 13.84], ["Si", 8.802, 1.96, 13.855], ["Si", 4.384, 7.848, 13.842], ["Si", 6.604, 4.936, 13.856], ["Zr", 7.386, 7.804, 13.876], ["Zr", 9.576, 4.838, 13.854], ["Zr", 2.515, 1.862, 13.851], ["Si", 6.445, 0.207, 11.991], ["Si", 2.04, 6.121, 11.98], ["Si", 4.245, 3.158, 11.977], ["Si", 7.834, 5.84, 12.01], ["Si", 10.034, 2.872, 12.01], ["Si", 5.632, 8.782, 12.013], ["Zr", 0.004, 0.005, 12.021], ["Zr", 4.867, 5.921, 12.011], ["Zr", 7.072, 2.968, 12.019], ["Zr", 0.058, -0.006, 19.43], ["Zr", 4.95, 6.009, 19.481], ["Zr", 7.176, 2.97, 19.481], ["Si", 7.898, 5.846, 19.424], ["Si", 10.088, 2.866, 19.415], ["Si", 5.624, 8.8, 19.475], ["Si", 6.585, 0.152, 19.489], ["Si", 10.292, 7.567, 17.567], ["Si", 2.128, 6.096, 19.402], ["Zr", 7.447, 7.818, 21.271], ["Zr", 9.659, 4.848, 21.269], ["Zr", 2.59, 1.87, 21.334], ["Si", 8.897, 1.962, 21.29], ["Si", 4.446, 7.891, 21.307], ["Si", 6.681, 4.955, 21.292], ["Si", 10.289, 7.587, 21.305], ["Si", 3.19, 4.679, 21.313], ["Si", 5.434, 1.621, 21.329], ["Zr", 0.066, 0.015, 23.14], ["Zr", 4.93, 5.938, 23.136], ["Zr", 7.139, 2.973, 23.126], ["Si", 7.918, 5.855, 23.121], ["Si", 10.097, 2.891, 23.129], ["Si", 5.695, 8.795, 23.132], ["Si", 6.527, 0.199, 23.151], ["Si", 2.104, 6.142, 23.158], ["Si", 4.316, 3.172, 23.156], ["Zr", 7.451, 7.805, 24.954], ["Zr", 9.649, 4.847, 24.952], ["Zr", 2.583, 1.887, 24.958], ["Si", 8.88, 1.98, 24.975], ["Si", 4.479, 7.894, 24.978], ["Si", 6.688, 4.938, 24.97], ["Si", 10.273, 7.608, 24.991], ["Si", 3.209, 4.648, 24.989], ["Si", 5.411, 1.693, 24.986], ["O", 3.694, 3.372, 18.345], ["O", 4.346, 1.03, 17.671]]}, "run_times": ["r²SCAN relaxation of a bulk crystal, in our DFT code (6 atoms): 34 s on 16 vCPUs (Intel Xeon).", "r²SCAN relaxation of the bulk crystals on their common plane lattice, in our DFT code (6 atoms): 55 s on 16 vCPUs (AMD EPYC).", "search for the stack's forms with the learned potentials PET-MAD-XS and PET-MAD, 4 runs (128 atoms): 1,472 to 2,682 s each on 16 vCPUs (AMD EPYC, Intel Xeon).", "r²SCAN relaxation of the stack, in our DFT code, 13 runs (125 to 128 atoms): 298 to 1,076 s each on 16 vCPUs (AMD EPYC, Intel Xeon).", "r²SCAN single point of a strained bulk crystal, in our DFT code (6 atoms): 65 s on 16 vCPUs (AMD EPYC).", "r²SCAN single point, in our DFT code, 3 runs (128 atoms): 46 to 52 s each on one H100.", "search for the weakest cut with the learned potentials PET-MAD-XS and PET-MAD, 2 runs (128 atoms): 190 to 230 s each on 16 vCPUs (AMD EPYC).", "r²SCAN relaxation of one of the parted halves, in our DFT code, 12 runs (63 to 65 atoms): 96 to 246 s each on 16 vCPUs (Intel Xeon).", "r²SCAN single point, in our DFT code, 2 runs (64 atoms): 647 to 1,697 s each on 16 vCPUs (AMD EPYC, Intel Xeon).", "PBEsol relaxation of a bulk crystal, in our DFT code (6 atoms): 83 s on 16 vCPUs (Intel Xeon).", "PBEsol single point, in our DFT code, 2 runs (64 atoms): 187 to 365 s each on 16 vCPUs (AMD EPYC 9R45, Intel Xeon).", "RPBE relaxation of a bulk crystal, in our DFT code (6 atoms): 82 s on 16 vCPUs (Intel Xeon).", "RPBE single point, in our DFT code, 2 runs (64 atoms): 200 to 762 s each on 16 vCPUs (AMD EPYC, Intel Xeon Platinum 8259CL).", "PBEsol single point, in our DFT code (128 atoms): 40 s on one H100.", "RPBE single point, in our DFT code (128 atoms): 27 s on one H100.", "r²SCAN transmission in our DFT code, 3 runs (218 atoms): 112 to 126 s each on one H100.", "PBEsol transmission in our DFT code (218 atoms): 109 s on one H100.", "LAK transmission in our DFT code (218 atoms): 134 s on one H100."]}